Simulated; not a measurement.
{"formula": "Gd3SbO3", "space_group": "C2/m", "property": "orbital make-up of the electronic states", "method": {"name": "r²SCAN, with Löwdin's projections of the states", "program": "our DFT code", "known_error": "In our tests on 61 crystals, our DFT code and VASP agreed within 0.05 eV on a centre and 1 point on a share nine times in ten, but another choice of orbitals often changes a share by 10 to 60% of itself, and typically moves a centre by 0.1 eV, or by 0.3 for an early metal's d and 0.7 for a metal's p."}, "notes": ["Our DFT code projects the states on free atoms' orbitals, made orthogonal by Löwdin's method, and our own script averages over energy, so counts and shares are approximate.", "A shell's centre is the mean energy of the middle 80% of its filled states, over all its element's atoms, and its marks are the means around their 10% and 90% points. Its count includes its share of the bonds, so a formally empty shell has one too.", "What a shell has below the lowest energy that is counted, as in the 2s bands of N, O and F, is left out, so its count can be short.", "r²SCAN puts Gd's filled 4f states about 3 eV too high, and its empty ones too low.", "Energies are from the valence-band top, and states are counted down to −12 eV, or −17 for Sb 5s. A shell may have gaps between its marks, so its centre is a mean and needn't be a level. Weight in a distant band can pull a mark far out, and the centre too.", "The shares of the highest filled and the lowest empty state are means over any states that are degenerate with them. Those within 0.3 eV can differ, since a flatter band nearby can outweigh that state.", "The rest of the states lies in shells that aren't named, such as most elements' outer s, or in no orbital, as between the atoms. Most metals' empty p shells aren't projected on, so their neighbours' counts and shares take in part of that weight.", "The d shell of Gd is wide enough to take in part of the neighbours' states, so its weight in the filled states can be too high.", "These states are calculated without spin–orbit coupling, which would split Gd 4f and Sb 5p.", "The remaining notes are on the crystal's structure and ground state.", "r²SCAN can choose the wrong magnetic order, or give one to a crystal that really has none."], "values": {"filled_shells": {"Gd 5d": {"electrons_per_atom": 1.4, "centre_eV": -4.77, "lower_mark_eV": -7.2, "upper_mark_eV": -1.6}, "Gd 4f": {"electrons_per_atom": 7.1, "centre_eV": -5.64, "lower_mark_eV": -6.0, "upper_mark_eV": -5.0}, "Sb 5s": {"electrons_per_atom": 1.5, "centre_eV": -9.24, "lower_mark_eV": -9.7, "upper_mark_eV": -7.3}, "Sb 5p": {"electrons_per_atom": 4.0, "centre_eV": -2.21, "lower_mark_eV": -3.9, "upper_mark_eV": -1.0}, "O 2p": {"electrons_per_atom": 4.8, "centre_eV": -5.26, "lower_mark_eV": -6.2, "upper_mark_eV": -4.0}}, "shares_within_0.3_eV_of_the_valence_band_top_percent": {"Sb 5p": 61, "Gd 5d": 24, "Gd 4f": 7, "O 2p": 4, "the rest": 2}, "shares_within_0.3_eV_of_the_conduction_band_bottom_percent": {"Gd 5d": 49, "Gd 4f": 36, "O 2p": 4, "Sb 5p": 1, "the rest": 9}, "shares_of_the_highest_filled_state_percent": {"Sb 5p": 61, "Gd 5d": 23, "Gd 4f": 10, "O 2p": 5, "the rest": 1}, "shares_of_the_lowest_empty_state_percent": {"Gd 5d": 60, "Gd 4f": 23, "O 2p": 6, "Sb 5p": 1, "the rest": 9}}, "structure": {"cell": {"a": 13.265, "b": 3.913, "c": 11.856, "beta": 118.58}, "sites": [["Gd", "4i", 0.1195, 0, 0.4423], ["Gd", "4i", 0.1286, 0, 0.8995], ["Gd", "4i", 0.3442, 0, 0.7932], ["Sb", "4i", 0.3796, 0, 0.3188], ["O", "4i", 0.0632, 0, 0.1969], ["O", "4i", 0.3105, 0, 0.5903], ["O", "4i", 0.338, 0, 0.9869]], "relaxed_in": "r²SCAN", "starting_structure": "a measured one from the Crystallography Open Database"}, "ground_state": {"method": "r²SCAN", "program": "our DFT code", "energy_above_hull_meV_per_atom": 13, "magnetic_order": "antiferromagnetic"}, "notes_on_the_results": {"notes": ["The remaining notes are on the crystal's structure and ground state.", "At its size, the gap in r²SCAN is typically 20 to 40% too narrow, by our tests, and can be under half the real one."]}, "run_times": {"this_property": ["Our DFT code, r²SCAN single point with density of states (28 atoms, 60 k-points, 432-point k-mesh for the density of states, spin-polarised): 3.3 min on 16 vCPUs (AMD EPYC)."]}}